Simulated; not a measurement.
{"formula": "CaB12H12", "space_group": "C2/c", "property": "point defect", "of": {"defect": "Ca vacancy"}, "method": {"name": "r²SCAN supercell at one k-point, searched from several starting structures in PBEsol, corrected for its size, and set against HSE06's band edges", "program": "VASP 6.6.1, with our DFT code for the band edges and the permittivity, and pydefect 0.10.1 for the correction"}, "notes": ["Charges from +2 to −2 were calculated, in a supercell of 150 atoms whose images lie 12.1 Å apart. There, at one mean-value k-point, away from Γ, VASP relaxed 15 defect structures with PBEsol, and then, with r²SCAN, the best at each charge that the defect held. A relaxation stops, often at its first step in the second functional, once it is predicted to gain under 4 meV more in the first or 8 meV in the second, and that gain is counted. One that runs out of steps may have up to 50 meV left. The size correction (after Kumagai and Oba) uses a static permittivity of 4.3 to 8.1 by axis.", "The remaining notes are on the crystal's structure and ground state.", "The gap in r²SCAN is typically 20 to 30% too narrow, by our tests."], "caution": "Some of these results are doubtful; see the notes after them.", "structure": {"cell": {"a": 6.923, "b": 12.484, "c": 10.692, "beta": 90.61}, "sites": [["Ca", "4e", 0, 0.1703, 0.25], ["B", "8f", 0.0371, 0.163, 0.9066], ["B", "8f", 0.083, 0.0486, 0.8133], ["B", "8f", 0.0837, 0.2783, 0.8137], ["B", "8f", 0.1558, 0.2337, 0.6639], ["B", "8f", 0.1586, 0.0917, 0.6622], ["B", "8f", 0.2306, 0.163, 0.7995], ["H", "8f", 0.0679, 0.1628, 0.0167], ["H", "8f", 0.1055, 0.3378, 0.1625], ["H", "8f", 0.1448, 0.3599, 0.8573], ["H", "8f", 0.1481, 0.0309, 0.3612], ["H", "8f", 0.2297, 0.4575, 0.3987], ["H", "8f", 0.2347, 0.2155, 0.3988]], "relaxed_in": "r²SCAN", "starting_structure": "a calculated one from the Materials Project"}, "values": {"host_band_gap_eV": 6.38, "stable_charges": [0, -2], "further_charges_may_be_stable": true, "transition_levels": [{"charges": "0/-2", "above_valence_band_eV": 2.73, "below_conduction_band_eV": 3.65}], "formation_energy_with_fermi_level_at_valence_band_top_eV": {"0": 4.22, "-2": 9.67}, "formation_energy_with_fermi_level_in_mid_gap_eV": 3.29, "growth_for_these_energies": {"chemical_potentials_from_elements_at_0_K_eV": {"Ca": -3.34}, "in_equilibrium_with": ["elemental B", "solid CaB₆ from the Materials Project"]}}, "ground_state": {"method": "r²SCAN", "program": "our DFT code", "energy_above_hull_meV_per_atom": 0, "magnetic_order": "none"}, "notes_on_the_results": {"notes": ["Aligned by the mean electrostatic potential, HSE06's valence-band top lies 0.51 eV below r²SCAN's, and its conduction-band bottom 0.34 eV above r²SCAN's, whose gap is 5.53 eV with the supercell's settings. Unless it is said below, a deep level stays put while those edges move, so its depth changes by that edge's shift.", "The level (0/−2) takes more than one electron at once (negative U), and there the charge −1 lies 1.17 eV higher.", "At a charge of 0, one H atom nearby moves 3.1 Å, and then has 1 B at 1.19 Å, while one other H atom moves 2.0 Å. At a charge of +2, one H atom nearby moves 3.1 Å, and then has 1 H at 0.89 Å, while one other H atom moves 2.3 Å. At a charge of −2, its 10 nearest H (at first 2.33 to 2.75 Å away) move by up to 0.3 Å outwards, and its 2 nearest B (at first 2.81 Å away) move about 0.05 Å outwards.", "By these energies the crystal can't form from H₂ at 1000 K and 1 bar (−0.71 eV for H), so the growth that needs the least of that gas is taken, whether or not it is the best.", "At a charge of +2, but for the move of the valence-band top to HSE06's, holes are bound hardly more deeply than in the perfect crystal, if at all, and may lie on the host. So that charge isn't counted. Whether a charge more positive than 0 is stable isn't known, since that turns on an energy that this method can't give.", "These numbers aren't settled, and are only for information. With the Fermi level at the valence-band top, the formation energy came out at 2.51 eV at a charge of +2, 4.21 eV at +1 and 8.11 eV at −1. Counted from the valence-band top, the runs put the level (+2/0) at 0.85 eV.", "With the Fermi level less than 1.55 eV below the conduction-band bottom its energy is below zero, so it would form until it had pushed the Fermi level back.", "The size correction reaches 1.9 eV, so the energy at a charge of −2 is less sure. Only the nearest neighbours are listed, so longer bonds may be left out. HSE06 often makes so wide a gap too narrow, by a few tenths of an eV or, in the widest, by over 2 eV, so levels may lie further from one edge or both than is given, and one just inside the true gap may be missed. The edges' error also passes into the formation energies of charged states, and of those with a shallow or localised carrier."], "on_the_method": {"known_error": "This sort of defect wasn't checked systematically, but donors' levels deeper than 0.1 eV were 0.4 eV from measured ones on average, and anion vacancies' 0.6 eV; formation energies were 0.5 eV off for Schottky and Frenkel pairs, nearly all in halides, and a like calculation of neutral oxygen vacancies was 0.8 eV off."}}, "run_times": {"this_property": ["Our DFT code, r²SCAN single point, 2 runs (50 atoms): 9 s (24 k-points) and 12 s (81 k-points) on 16 vCPUs (AMD EPYC).", "Our DFT code, HSE06 single point with band energies (50 atoms, 18 k-points, bands at 3 k-points): 2.2 min on 16 vCPUs (AMD EPYC).", "Our DFT code, r²SCAN single point with band energies (50 atoms, 48 k-points, bands at 4 k-points): 9 s on 16 vCPUs (AMD EPYC).", "Our DFT code, r²SCAN DFPT Γ-point phonons, permittivity and Born charges with their ground state (50 atoms, 24 k-points, further k-points of its own for the field's response): 82 s on 16 vCPUs (AMD EPYC).", "pydefect, finite-size charge corrections, 17 runs: 2 to 4 s each on 4 vCPUs, summing to 48 s.", "Its runs, timed or not, include those on the perfect crystal, and any on an element, but not those behind its hull of competing phases."]}}